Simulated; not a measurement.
{"subject": "Diffusion of one Mo adatom on Cu(111) under 3% of biaxial compression", "series": ["Adatoms on Cu(111) under 3% of biaxial compression, in which the adatom changes", "Mo adatoms on Cu(111), under strain, in which the biaxial strain changes"], "substrate": "The cell has Cu₆₄ and one adatom, in 9.77 × 9.77 Å at 60°, and is 21.7 Å high. It was cut from the fcc crystal (a = 3.561 Å in r²SCAN+rVV10), with close-packed rows along x, and its lowest 32 atoms are held. The clean slab was relaxed in each semilocal method, also from one random shake, which found nothing lower by over 0.02 eV. No other reconstruction was tried, whatever the real face does.", "method": {"r²SCAN+rVV10": "Plane-wave PAW in the DFT code, with a cutoff of 450 eV (the middle of a smooth one), 3 × 3 k-points centred on Γ, Gaussian smearing of 0.15 eV extrapolated to zero, and a dipole correction. Spin is collinear, with a free moment. Each site and saddle is converged to 0.03 eV/Å on DFT's own forces, and each saddle's DFT curvature along its path is negative or nearly zero, unless a doubt says otherwise. Forces had an SCF tolerance of 1e-6 eV an atom, which is looser than the default. Each energy had the default, and the program's search for lower electronic states.", "PBEsol": "Converged in the same way at its own lattice constant (+0.1%), with a cutoff of 420 eV. Its points began at r²SCAN+rVV10's, and it had no search of its own for other sites or paths.", "RPBE": "Converged in the same way at its own lattice constant (+3.2%), with a cutoff of 420 eV. Its points began at r²SCAN+rVV10's, and it had no search of its own for other sites or paths.", "search": "The learned potential PET-MAD-S v1.6.0 and then PET-OMat-S v1.0.0, corrected to this case's 17 r²SCAN+rVV10 points, proposed the structures. From 6 unlike places it found 2 sites and traced 2 paths between sites, and 6 exchanges with one surface atom, of which DFT followed the lowest if it came within about 0.6 eV of the hops. Every energy here is DFT's, but which sites a saddle joins, and the stability of each point in other directions, rest on that corrected potential. An exchange that DFT didn't follow can still end far below the adatom's lowest site.", "left_out": "The energies have no zero-point or thermal part, and no spin–orbit coupling. The cell is neutral, and the surface has no defects but those named."}, "known_errors": ["No measurement on a strained, capped, alloyed or partly covered metal was compared. Against 87 measured barriers on flat faces, mostly of metals, r²SCAN+rVV10's median error is 26% (0.08 eV), more often too high than too low, which misses our mark of 20%. Between cases that share an adatom or a substrate and differ by over 0.1 eV, it has the right order in 169 of 186 pairs, with a mean error of 47% of the mean difference. The measurements have errors too, and those of different laboratories sometimes differ severalfold. On the 67 that all three have, the median errors are 25% in r²SCAN+rVV10, 26% in PBEsol and 19% in RPBE.", "Against 26 measured adsorption energies of metal atoms, nearly all on metals, r²SCAN+rVV10's median error is 26% (0.53 eV; always guessing the measured median gives 15%), and it binds too strongly in 21. That misses our mark of 10%.", "A harder search from other starts, begun on another potential, was made for 24 random cases of this sort. It changed none of 31 barriers by over 0.03 eV, and 2 more had a value in only one of the searches. Rearranged structures are only met by chance, and it met one over 0.1 eV below the usual search's lowest in 1 of those cases. In one its lowest site was 1.6 eV (20%) higher.", "In 15 random cases on flat metals, two more layers with a finer k-mesh and more vacuum changed barriers by a mean of 0.01 eV (2% of their mean size) and at most 0.03 eV, and adsorption energies by a mean of 0.04 eV (1% or less of their mean size) and at most 0.14 eV. In 1 case the larger cell gave no barrier. In one more the two cells' lowest sites were unlike structures, 2.8 eV apart.", "In 11 random cases on flat metals, a wider cell changed barriers by a mean of 0.01 eV (3% of their mean size) and at most 0.07 eV, and adsorption energies by a mean of 0.04 eV (1% of their mean size) and at most 0.11 eV. In one more the two cells' lowest sites were unlike structures, 1.1 eV apart."], "meanings": "An adsorption energy is from the clean slab and the free atom, and is negative where the atom binds. A barrier for hopping is the highest saddle on the lowest route that was found from the adatom's lowest site to a copy of it, less that site's energy. A structure counts as rearranged, and not as a site, if an atom of the slab has left its place, or if the adatom lies over 2 Å below where it would touch the slab from above (by covalent radii).", "energies_eV": {"barrier for hopping, in the easiest direction": {"r²SCAN+rVV10": 0.01, "PBEsol": 0.016, "RPBE": 0.01}, "adsorption energy": {"r²SCAN+rVV10": -2.571, "PBEsol": -2.874, "RPBE": -1.969}}, "agreement_between_methods": ["The barrier for hopping spans 0.006 eV among these 3 methods, or 50% of their mean size.", "The adsorption energy spans 0.905 eV among these 3 methods, or 37% of their mean size.", "They agree on the sign of each energy that more than one of them gives."], "rates_per_second": {"about": "At 25, 100, 250 and 400 °C, for crossing one copy of that saddle from the site that its barrier counts from, by transition-state theory with no tunnelling or recrossing. Every method takes r²SCAN+rVV10's prefactors, which treat the adatom alone, on a held slab, as a quantum harmonic oscillator. The prefactors haven't been checked against measurements, and an error of 0.1 eV in a barrier changes a rate 49-fold at 25 °C and 5.6-fold at 400 °C.", "hopping, in the easiest direction": {"prefactor": "9.8e11, 9.8e11, 9.8e11, 9.8e11 (from vibrations of 1.0, 1.8 and 4.2 THz at the site, and 2.0 and 4.2 THz across the saddle)", "note": "The barrier is under 3 kT from 25 °C in r²SCAN+rVV10, PBEsol and RPBE. The motion is then no longer by separate hops, and the rate is only a scale.", "r²SCAN+rVV10": "6.7e11, 7.2e11, 7.9e11, 8.3e11", "PBEsol": "5.3e11, 6.0e11, 6.9e11, 7.5e11", "RPBE": "6.7e11, 7.2e11, 7.9e11, 8.3e11", "fastest_over_slowest": "1.3, 1.2, 1.1, 1.1"}}, "routes_in_r²SCAN+rVV10": {"barrier for hopping, in the easiest direction": "Routes of this height span the whole plane. On the corrected potential one of them has 3 moves, of 1.1, 1.1 and 0.5 Å, and advances by (1.2, 2.1) Å."}, "sites_and_saddles_in_r²SCAN+rVV10": {"lowest site": {"place": "0.3 Å from an fcc hollow (above no atom of the second layer)", "nearest_neighbours_A": "2 Cu at 2.55, 1 Cu at 2.70", "height_over_the_clean_slab's_outermost_atom_A": 2.1, "most_displaced_atom_of_the_slab": "Cu, by 0.10 Å", "adatom's_Bader_charge_e": 0.44, "adatom's_Hirshfeld_moment_muB": 4.26, "cell's_moment_muB": 4.85, "change_in_the_work_function_eV": -1.06, "atoms_around_the_adatom_A": "Mo 0.00 0.00 0.00; Cu -0.28 1.28 -2.19; Cu 0.98 -0.89 -2.18; Cu -1.49 -0.87 -2.08; Cu 2.15 1.23 -2.02; Cu -2.71 1.24 -2.06; Cu -0.27 -2.98 -2.06; Cu 0.95 3.37 -2.09; Cu 3.40 -0.87 -2.09"}, "saddle of the hop": {"energy_over_the_lowest_site_eV": 0.01, "place": "a bridge", "nearest_neighbours_A": "2 Cu at 2.54, 1 Cu at 2.80, 1 Cu at 3.03", "height_over_the_clean_slab's_outermost_atom_A": 2.09, "most_displaced_atom_of_the_slab": "Cu, by 0.11 Å", "adatom's_Bader_charge_e": 0.44, "adatom's_Hirshfeld_moment_muB": 4.26, "cell's_moment_muB": 4.84, "change_in_the_work_function_eV": -1.06, "adatom's_rough_share_of_the_motion_along_the_path": 0.96, "atoms_around_the_adatom_A": "Mo 0.00 0.00 0.00; Cu 0.48 -1.18 -2.20; Cu -0.79 1.01 -2.19; Cu 1.66 0.97 -2.04; Cu -1.96 -1.12 -2.01; Cu 2.90 -1.14 -2.07; Cu 0.45 3.09 -2.07; Cu -0.77 -3.26 -2.08; Cu -3.21 0.98 -2.08"}}, "clean_surface": {"work_function_eV": {"r²SCAN+rVV10": 5.09, "PBEsol": 5.06, "RPBE": 4.65}, "top_layer's_d_band_centre_from_the_Fermi_level_eV": {"r²SCAN+rVV10": {"Cu": -2.75}}}, "free_atom": {"moment_muB": {"r²SCAN+rVV10": 6.0, "PBEsol": 6.0, "RPBE": 6.0}}, "run_times": ["r²SCAN+rVV10 relaxation of a bulk metal in the DFT code (1 atoms): 8 s on 8 vCPUs (AMD EPYC).", "r²SCAN+rVV10 relaxation of a clean slab (64 atoms): 264 s on 16 vCPUs (AMD EPYC).", "search for sites and paths on the learned potential PET-MAD-S v1.6.0 (65 atoms): 528 s on 8 vCPUs (AMD EPYC).", "r²SCAN+rVV10 single points that steer the search in the DFT code, 5 runs (65 atoms): 51 to 344 s each on 16 vCPUs (AMD EPYC, AMD EPYC 9755, Intel Xeon).", "search for sites and paths on the learned potential PET-OMat-S v1.0.0, corrected to the DFT points so far, 3 runs (65 atoms): 95 to 239 s each on 8 vCPUs (AMD EPYC).", "r²SCAN+rVV10 points that settle a minimum, and its search for lower states, in the DFT code, 2 runs (65 atoms): 530 to 730 s each on 16 vCPUs (Intel Xeon, Intel Xeon Platinum 8488C).", "r²SCAN+rVV10 points that settle a saddle, and its search for lower states, in the DFT code, 2 runs (65 atoms): 547 to 809 s each on 16 vCPUs (AMD EPYC, Intel Xeon Platinum 8375C).", "r²SCAN+rVV10 single point of a clean slab, with the search for lower states, in the DFT code (64 atoms): 266 s on 16 vCPUs (AMD EPYC).", "r²SCAN+rVV10 states of a free atom in the DFT code (1 atoms): 25 s on 8 vCPUs (AMD EPYC).", "r²SCAN+rVV10 single points for the adatom's vibrations in the DFT code, 2 runs (65 atoms): 272 to 758 s each on 16 vCPUs (AMD EPYC).", "PBEsol relaxation of a bulk metal in the DFT code (1 atoms): 7 s on 8 vCPUs (AMD EPYC).", "PBEsol relaxation of a clean slab, 2 runs (64 atoms): 10 to 132 s each on 16 vCPUs (AMD EPYC).", "PBEsol single point of a clean slab, with the search for lower states, in the DFT code (64 atoms): 185 s on 16 vCPUs (AMD EPYC).", "PBEsol states of a free atom in the DFT code (1 atoms): 10 s on 8 vCPUs (AMD EPYC).", "PBEsol points that settle a minimum, and its search for lower states, in the DFT code, 2 runs (65 atoms): 182 to 332 s each on 16 vCPUs (AMD EPYC, Intel Xeon).", "PBEsol points that settle a saddle, and its search for lower states, in the DFT code (65 atoms): 661 s on 16 vCPUs (Intel Xeon).", "RPBE relaxation of a bulk metal in the DFT code (1 atoms): 6 s on 8 vCPUs (AMD EPYC).", "RPBE relaxation of a clean slab, 2 runs (64 atoms): 21 to 143 s each on 16 vCPUs (AMD EPYC).", "RPBE single point of a clean slab, with the search for lower states, in the DFT code (64 atoms): 202 s on 16 vCPUs (AMD EPYC).", "RPBE states of a free atom in the DFT code (1 atoms): 9 s on 8 vCPUs (AMD EPYC).", "RPBE points that settle a minimum, and its search for lower states, in the DFT code, 2 runs (65 atoms): 217 to 299 s each on 16 vCPUs (AMD EPYC, Intel Xeon 6975P-C).", "RPBE points that settle a saddle, and its search for lower states, in the DFT code (65 atoms): 438 s on 16 vCPUs (AMD EPYC)."]}